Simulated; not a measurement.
{"formula": "HfZrFeCu", "space_group": "F-43m", "property": "optical response and colour of a metal", "method": {"name": "r²SCAN", "program": "dft", "known_error": "In our tests on 21 metals, its reflectance near 633 nm missed the measured one by 4 percentage points in the median, but by 19 to 28 in copper, TiN and AuAl₂, and in an earlier test by 38 in VN."}, "notes": ["The spectrum is that of independent particles, without local fields or spin–orbit coupling. The free electrons' damping isn't calculated, but taken as 0.1 eV. The transitions between bands are smeared by 0.1 eV, and their lifetimes, which would smooth peaks and dips, are left out.", "A reflectance is a flat surface's at normal incidence, and the colour is that of its mirror reflection in daylight. They and ε are means over polarisations. The film is free-standing and has that mean ε, and the sunlight is AM1.5G. The sphere is far smaller than the wavelength, and a value for a range is a mean over photon energy.", "r²SCAN puts the filled d bands of Cu too high, so any transitions from them begin too low, in a true metal by some tenths of an eV. These are the figures of the magnetic order that is given, and can change much with that order. The plasma energy and colour can be far off if the moments are false.", "The lowest plasmon is taken as the first energy at which ε₁ rises through zero with an ε₂ under 2, or under 5 if that zero is sharp. The strongest peak of energy loss can lie far higher. Over 8 eV ε₁ often grazes zero, so the plasmon can be many eV wide, and another zero could have counted. Its energy hasn't been tested against measurement.", "The remaining notes are on the crystal's structure and ground state.", "r²SCAN puts the magnetic metals Cr, Fe and Co too low in energy beside many of their compounds, so one that has been made can seem unstable, most of all where that element is among its competing phases.", "r²SCAN can give a metal moments that are too large, or that the real one lacks, and can choose the wrong order."], "values": {"unscreened_plasma_energy_of_free_electrons_eV": 4.39, "lowest_plasmon_eV": 15.2, "interband_onset_eV": null, "reflectance_percent": {"450 nm": 43, "550 nm": 47, "633 nm": 50, "650 nm": 50}, "permittivity_at_633_nm": {"ε1": 0.32, "ε2": 16}, "interband_ε2": {"0.5 eV": 70, "0.75 eV": 35, "1 eV": 31, "1.25 eV": 25, "1.5 eV": 21, "2 eV": 16, "3 eV": 13, "5 eV": 10}, "colour_CIELAB": {"L*": 75, "a*": 2, "b*": 5, "C*": 5}, "sunlight_absorbed_by_an_opaque_piece_percent": 43, "daylight_through_a_10_nm_film_percent": 30, "absorption_of_a_small_sphere_in_water_um2_per_um3": {"400 to 700 nm": 16, "700 to 1350 nm": 6.3}, "mean_interband_ε2_from_800_to_2500_nm": 32}, "structure": {"cell": {"a": 6.426}, "sites": [["Hf", "4a", 0, 0, 0], ["Zr", "4b", 0.5, 0.5, 0.5], ["Fe", "4c", 0.25, 0.25, 0.25], ["Cu", "4d", 0.75, 0.75, 0.75]], "relaxed_in": "r²SCAN", "starting_structure": "a calculated one from the Alexandria database"}, "ground_state": {"method": "r²SCAN", "program": "dft", "energy_above_hull_meV_per_atom": 97, "magnetic_order": "ferrimagnetic"}, "notes_on_the_results": {"notes": ["The mean ε₁ first rises through zero at 1.88 eV, but with an ε₂ of 16 that is too damped to count as a plasmon. The lowest zero that is sharp, or has little loss, is the plasmon at 15.20 eV.", "Up to 8 eV, the mean ε₂ of the transitions between bands has a local peak of 16 at 3.6 eV. It is already over 1 at 0.3 eV, the lowest energy that is looked at, so no onset is given. A clear window, in which it stays under 1 just above the plasmon, is looked for only where the plasmon lies under 5 eV.", "The absorption of a small sphere of it in water has no strong, clear peak between 0.5 and 5 eV, but rises to 52 μm² per μm³ by 5 eV. The sphere's plasmon needs ε₁ near −3.5 and a small ε₂."]}, "run_times": {"this_property": ["r²SCAN single point with independent-particle optics (4 atoms, 15×15×15 k-mesh, 73 bands, k·p interpolation between the k-points, spin-polarised): 97 s on 4 vCPUs (AMD EPYC)."]}}